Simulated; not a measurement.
{"formula": "Sr3Ru2O7", "space_group": "Ccce", "property": "Raman spectrum", "method": {"name": "harmonic modes at Γ, from force constants by displacements in r²SCAN", "program": "The DFT code, with our own scripts for the modes and their symmetries", "known_error": "In our tests on 8 metals, half of 23 measured Raman lines were met within 2.1%, but three were 13 to 15% off."}, "notes": ["Only a few kinds of bond are examined in naming a mode's motion, so it may also stretch others.", "The lines' areas aren't calculated.", "Scattering by magnons is left out.", "The k-points can move a metal's low modes far: in our tests a denser mesh raised one by half in one metal, and made a large imaginary one real in another.", "The remaining notes are on the crystal's structure and ground state.", "Without a U, r²SCAN can turn an insulating oxide or halide with moments into a metal.", "r²SCAN can give a metal moments that are too large, or that the real one lacks, and can choose the wrong order."], "caution": "Some of these results are doubtful; see the notes after them.", "structure": {"origin_choice": 2, "cell": {"a": 5.531, "b": 20.583, "c": 5.532}, "sites": [["Sr", "4a", 0, 0.25, 0.25], ["Sr", "8f", 0, 0.0644, 0.25], ["Ru", "8f", 0, 0.6531, 0.25], ["O", "4b", 0, 0.25, 0.75], ["O", "8f", 0, 0.5555, 0.25], ["O", "16i", 0.2144, 0.154, 0.0358]], "relaxed_in": "r²SCAN", "starting_structure": "a calculated one from the Materials Project"}, "values": {"lines_allowed_by_symmetry": 36, "strongest_line_cm-1": null, "strongest_line_percent_of_area": null, "strongest_line_efficiency_1e-9_per_cm_per_sr": null, "total_efficiency_1e-9_per_cm_per_sr": null, "lines": [{"frequency_cm-1": 44, "symmetry": "B3g", "kinetic_energy_and_motion": "O 67%, Sr 32%"}, {"frequency_cm-1": 60, "symmetry": "B1g", "kinetic_energy_and_motion": "O 53%, Sr 44%"}, {"frequency_cm-1": 90, "symmetry": "B3g", "kinetic_energy_and_motion": "Sr 48%, Ru 28%, O 24%"}, {"frequency_cm-1": 93, "symmetry": "B1g", "kinetic_energy_and_motion": "Sr 44%, O 30%, Ru 26%"}, {"frequency_cm-1": 99, "symmetry": "B3g", "kinetic_energy_and_motion": "Sr 85%"}, {"frequency_cm-1": 113, "symmetry": "B1g", "kinetic_energy_and_motion": "Sr 86%"}, {"frequency_cm-1": 116, "symmetry": "B2g", "kinetic_energy_and_motion": "Sr 93%"}, {"frequency_cm-1": 135, "symmetry": "B3g", "kinetic_energy_and_motion": "Sr 64%, Ru 25%"}, {"frequency_cm-1": 136, "symmetry": "B1g", "kinetic_energy_and_motion": "Sr 57%, Ru 30%"}, {"frequency_cm-1": 160, "symmetry": "Ag", "kinetic_energy_and_motion": "Sr 67%, O 32%"}, {"frequency_cm-1": 160, "symmetry": "B3g", "kinetic_energy_and_motion": "Sr 57%, O 29%"}, {"frequency_cm-1": 161, "symmetry": "B2g", "kinetic_energy_and_motion": "Sr 93%"}, {"frequency_cm-1": 178, "symmetry": "B1g", "kinetic_energy_and_motion": "Sr 57%, O 37%"}, {"frequency_cm-1": 183, "symmetry": "Ag", "kinetic_energy_and_motion": "Ru 49%, O 48%"}, {"frequency_cm-1": 215, "symmetry": "B2g", "kinetic_energy_and_motion": "Ru 82%"}, {"frequency_cm-1": 229, "symmetry": "B3g", "kinetic_energy_and_motion": "O 56%, Ru 38%"}, {"frequency_cm-1": 236, "symmetry": "Ag", "kinetic_energy_and_motion": "O 42%, Ru 31%, Sr 27%"}, {"frequency_cm-1": 240, "symmetry": "B1g", "kinetic_energy_and_motion": "O 49%, Ru 47%"}, {"frequency_cm-1": 264, "symmetry": "B3g", "kinetic_energy_and_motion": "O 92%"}, {"frequency_cm-1": 265, "symmetry": "B1g", "kinetic_energy_and_motion": "O 90%"}, {"frequency_cm-1": 306, "symmetry": "B2g", "kinetic_energy_and_motion": "O 94%"}, {"frequency_cm-1": 308, "symmetry": "B3g", "kinetic_energy_and_motion": "O 79%, Ru 20%"}, {"frequency_cm-1": 308, "symmetry": "B1g", "kinetic_energy_and_motion": "O 75%, Ru 24%"}, {"frequency_cm-1": 337, "symmetry": "B3g", "kinetic_energy_and_motion": "O 61%, Ru 37%"}, {"frequency_cm-1": 350, "symmetry": "B1g", "kinetic_energy_and_motion": "O 74%, Ru 22%"}, {"frequency_cm-1": 373, "symmetry": "B3g", "kinetic_energy_and_motion": "O 84%"}, {"frequency_cm-1": 374, "symmetry": "B1g", "kinetic_energy_and_motion": "O 82%, Ru 16%"}, {"frequency_cm-1": 397, "symmetry": "Ag", "kinetic_energy_and_motion": "O 88%"}, {"frequency_cm-1": 399, "symmetry": "B2g", "kinetic_energy_and_motion": "O 99%"}, {"frequency_cm-1": 487, "symmetry": "B2g", "kinetic_energy_and_motion": "O 94%; stretches Ru–O"}, {"frequency_cm-1": 552, "symmetry": "B2g", "kinetic_energy_and_motion": "O 95%; stretches Ru–O"}, {"frequency_cm-1": 578, "symmetry": "B3g", "kinetic_energy_and_motion": "O 92%; stretches Ru–O"}, {"frequency_cm-1": 578, "symmetry": "B1g", "kinetic_energy_and_motion": "O 92%; stretches Ru–O"}, {"frequency_cm-1": 596, "symmetry": "Ag", "kinetic_energy_and_motion": "O 90%; stretches Ru–O"}, {"frequency_cm-1": 627, "symmetry": "Ag", "kinetic_energy_and_motion": "O 100%; stretches Ru–O"}, {"frequency_cm-1": 629, "symmetry": "B2g", "kinetic_energy_and_motion": "O 99%; stretches Ru–O"}], "optical_modes_by_where_symmetry_allows_them": {"Raman": "6Ag + 11B1g + 8B2g + 11B3g", "infrared": "10B1u + 7B2u + 10B3u", "neither Raman nor infrared": "6Au"}}, "ground_state": {"method": "r²SCAN", "program": "dft", "energy_above_hull_meV_per_atom": 0, "magnetic_order": "ferromagnetic", "kind_of_order_is_decided_in_this_method": false}, "notes_on_the_results": {"notes": ["In r²SCAN the crystal has no gap, so any laser would be in resonance.", "In its harmonic spectrum, by frozen waves, a mode at Γ or on the zone's boundary is too soft, beside the calculation's noise, to be sure of its frequency or that it's real.", "The remaining notes are on the crystal's structure and ground state.", "The magnetic order is undecided, since the lowest states are too close to rank with confidence.", "The ground state leaves out spin–orbit coupling, which is strong on Ru, and can change or remove the moments, and with them the order and any gap."]}, "run_times": {"this_property": ["r²SCAN finite-difference Γ-point phonons with their ground state (24 atoms, 270 k-points, spin-polarised): 44 min on 16 vCPUs (AMD EPYC)."]}}